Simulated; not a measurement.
{"formula": "Cs3Pm2AcTe6", "space_group": "C2/m", "property": "effective masses", "method": {"name": "r²SCAN+rVV10 without spin–orbit coupling or phonons, as the bare bands' conductivity masses, averaged over each edge's carriers at 300 K", "program": "Our DFT code and BoltzTraP2 26.3.1", "known_error": "We have no test with 4f electrons in the core, and in our tests against HSE06 with spin–orbit coupling, r²SCAN's mean masses were 8% off for the electrons of 12 semiconductors and 13% off for the holes of nine, which were mostly too light."}, "notes": ["A carrier's mass is the harmonic mean over directions.", "The distance to the next band is the least at one k-point, among the states within 0.1 eV of the edge.", "Spin–orbit coupling on its heavy atoms can change the masses markedly.", "Real 4f levels, which are left out, can lie within the gap, and then take the place of a band edge.", "Coordinates of k are in the reciprocal axes of the conventional cell.", "The remaining notes are on the crystal's structure and ground state.", "Pm is calculated as trivalent, with its 4f electrons held in the core, so their moment and levels are left out. Its PAW file is pslibrary's, regenerated with an added f projector that was set by agreement with VASP.", "The gap in r²SCAN+rVV10 is typically 20 to 30% too narrow, by our tests.", "With spin–orbit coupling a gap in r²SCAN+rVV10 is usually too narrow, so it needn't be nearer the real one than the gap without.", "The ground state's values with spin–orbit coupling are our DFT code's without it, plus the changes that VASP finds in r²SCAN, since our DFT code can't add it with our PAW files that hold 4f electrons in the core."], "caution": "The crystal's structure or ground state is in some doubt; see the notes after the results.", "values": {"electron_mass_mₑ": 0.49, "electron_masses_by_direction_mₑ": {"along b": 0.44, "at 4° from a": 0.45, "at 4° from the normal to the ab plane": 0.64}, "electron_density_of_states_mass_mₑ": 1.2, "effective_density_of_conduction_states_at_300_K_per_cm3": 3.2e+19, "conduction_bottom_at": "zone-boundary point k = (0, 1, 0)", "distance_to_the_next_conduction_band_eV": 0.27, "hole_mass_mₑ": 0.68, "hole_masses_by_direction_mₑ": {"along a": 0.5, "along b": 0.5, "normal to the ab plane": 2.6}, "hole_density_of_states_mass_mₑ": 1.2, "effective_density_of_valence_states_at_300_K_per_cm3": 3.4e+19, "valence_top_at": "Γ", "distance_to_the_next_valence_band_eV": 0.0}, "structure": {"cell": {"a": 8.121, "b": 14.066, "c": 9.282, "beta": 106.98}, "sites": [["Cs", "2a", 0, 0, 0], ["Cs", "4g", 0, 0.3372, 0], ["Pm", "4h", 0, 0.1671, 0.5], ["Ac", "2d", 0, 0.5, 0.5], ["Te", "4i", 0.2194, 0, 0.6974], ["Te", "8j", 0.2397, 0.3269, 0.6993]], "relaxed_in": "r²SCAN+rVV10", "starting_structure": "a calculated one from the Alexandria database"}, "ground_state": {"method": "r²SCAN+rVV10", "program": "our DFT code", "energy_above_hull_meV_per_atom": 5, "magnetic_order_without_4f_moments": "none"}, "notes_on_the_results": {"notes": ["Two bands meet at the valence top, to within 5 meV.", "The remaining notes are on the crystal's structure and ground state.", "The ground state's band edges weren't searched for again with spin–orbit coupling, so its gap with that may be too wide."]}, "run_times": {"this_property": ["Our DFT code, r²SCAN+rVV10 single point with band energies, 6 runs (12 atoms, 3×3×3 k-mesh): from 34 s (bands at 254 k-points) to 2.2 min (bands at 320 k-points) on 16 vCPUs, summing to 7.7 min.", "BoltzTraP2, band interpolation and Boltzmann transport (12 atoms, 6 bands, 739 irreducible k-points): 13 s on 4 vCPUs (AMD EPYC).", "Together these used 2.1 vCPU-hours."]}}